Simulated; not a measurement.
{"formula": "La2ZnSi3", "space_group": "Fmmm", "property": "electric field gradients and quadrupole couplings", "method": {"name": "r²SCAN", "program": "dft", "known_error": "In our tests on 74 crystals, 83 quadrupole couplings of various elements lay typically 10% from the measured ones, and within 25% four times in five, though small ones can be far off."}, "notes": ["The gradients are for atoms at rest. Vzz is the tensor's principal value of largest size. A coupling is the size of eQVzz/h, for the isotope's tabulated quadrupole moment Q (Stone, IAEA, INDC(NDS)-0833, 2021). A site's number counts its element's sites in the structure's order."], "caution": "Some of these results are doubtful; see the notes after them.", "structure": {"cell": {"a": 8.221, "b": 8.967, "c": 14.222}, "sites": [["La", "8f", 0.25, 0.25, 0.25], ["La", "8h", 0, 0.2444, 0], ["Zn", "8i", 0, 0, 0.3339], ["Si", "8i", 0, 0, 0.1667], ["Si", "16n", 0.2501, 0, 0.0833]], "relaxed_in": "r²SCAN", "starting_structure": "a calculated one from the Alexandria database"}, "values": {"sites": {"La1": {"Vzz_1e21_V_per_m2": 3.65, "asymmetry": 0.69, "Vzz_axis": "along b", "isotope": "139La", "quadrupole_coupling_size_MHz": 18.2, "highest_NQR_line_MHz": 3.7}, "La2": {"Vzz_1e21_V_per_m2": -3.04, "asymmetry": 0.8, "Vzz_axis": "along c", "isotope": "139La", "quadrupole_coupling_size_MHz": 15.2, "highest_NQR_line_MHz": 3.03}, "Zn": {"Vzz_1e21_V_per_m2": 0.36, "asymmetry": 0.43, "isotope": "67Zn", "quadrupole_coupling_size_MHz": 1.05, "highest_NQR_line_MHz": 0.305}, "Si1": {"Vzz_1e21_V_per_m2": 2.14, "asymmetry": 0.92}, "Si2": {"Vzz_1e21_V_per_m2": -2.46, "asymmetry": 0.94}}}, "ground_state": {"method": "r²SCAN", "program": "dft", "energy_above_hull_meV_per_atom": 0, "magnetic_order": "none"}, "notes_on_the_results": {"notes": ["At Zn, Si1 and Si2, a coarser mesh of k-points may change the gradient by up to a quarter, or by 0.04 × 10²¹ V/m² where it is small.", "Where the asymmetry is near 1, Vzz's sign and axis say little."]}, "run_times": {"this_property": ["r²SCAN single point with electric field gradients, 2 runs (12 atoms): 14 s (360 k-points) and 16 s (768 k-points) on 16 vCPUs (AMD EPYC)."]}}